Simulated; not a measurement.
{"formula": "PdPS", "space_group": "Pbcn", "property": "Seebeck coefficient against doping and temperature", "of": {"carriers": "holes"}, "method": {"name": "Boltzmann equation at a constant relaxation time, on r²SCAN's bands with spin–orbit coupling and without rVV10", "program": "The DFT code and BoltzTraP2 26.3.1", "known_error": "In our only tests with gaps over 1 eV in r²SCAN, on three oxides and TiCoSb, whose gaps reach 2.2 eV, it fell short of all 14 measured coefficients, typically by a third. Our checks add no k-points between the lines that a note describes, so a value can occasionally be off by several times what they show, above all where many bands cross near an edge, as in a supercell."}, "notes": ["Each mass is that of one parabolic band with as many holes and the same conductivity or Seebeck coefficient. Those are of the holes alone, and count the undoped crystal's own among them.", "The values without an axis are for grains of all orientations side by side.", "While one sign of carrier conducts, the coefficient depends on how the relaxation time changes with energy, and not on its length. The second set of values has scattering in proportion to the density of states, which in doped crystals missed measurements by more, nearly always falling short, and sometimes had the wrong sign.", "The highest power factor is sought among the dopings of 10¹⁷ to 10²¹ per cm³ that give the coefficient the carriers' own sign, and leave the Fermi level within 0.5 eV of the gap.", "Doping only moves the Fermi level in the static crystal's bands, which is crude at 10²¹ per cm³. Phonon drag and polarons are left out, and whether the crystal can be so doped or so heated isn't calculated."], "caution": "Some of these results are doubtful; see the notes after them.", "values": {"net_doping_per_cm3": [1e+18, 1e+19, 1e+20, 1e+21], "seebeck_coefficient_microvolt_per_K": {"300 K": [719, 521, 323, 127], "600 K": [765, 570, 371, 170], "900 K": [null, 545, 396, 196]}, "seebeck_coefficient_with_scattering_by_density_of_states_microvolt_per_K": {"300 K": [716, 518, 321, 138], "600 K": [760, 572, 373, 171], "900 K": [-341, 469, 390, 187]}, "seebeck_coefficient_by_axis_microvolt_per_K": {"a": {"300 K": [708, 510, 312, 117], "600 K": [756, 558, 359, 158], "900 K": [653, 579, 384, 183]}, "b": {"300 K": [746, 548, 348, 142], "600 K": [774, 583, 384, 179], "900 K": [-307, 500, 403, 201]}, "c": {"300 K": [743, 544, 346, 151], "600 K": [786, 598, 400, 198], "900 K": [-366, 494, 423, 223]}}, "conductivity_over_relaxation_time_1e18_per_ohm_m_s": {"300 K": [0.013, 0.13, 1.3, 12], "600 K": [0.012, 0.12, 1.2, 12], "900 K": [0.041, 0.11, 1.1, 10]}, "conductivity_over_relaxation_time_by_axis_1e18_per_ohm_m_s": {"a": {"300 K": [0.027, 0.27, 2.7, 24], "600 K": [0.023, 0.23, 2.3, 21], "900 K": [0.037, 0.2, 2.0, 18]}, "b": {"300 K": [0.0057, 0.057, 0.58, 6.5], "600 K": [0.0062, 0.062, 0.62, 6.3], "900 K": [0.035, 0.064, 0.59, 5.8]}, "c": {"300 K": [0.006, 0.06, 0.6, 6.6], "600 K": [0.0069, 0.069, 0.69, 7.2], "900 K": [0.05, 0.079, 0.71, 7.2]}}, "undoped_seebeck_coefficient_microvolt_per_K": {"600 K": -424, "900 K": -294}, "undoped_seebeck_coefficient_with_scattering_by_density_of_states_microvolt_per_K": {"600 K": -743, "900 K": -484}, "undoped_seebeck_coefficient_by_axis_microvolt_per_K": {"a": {"600 K": 824, "900 K": 598}, "b": {"600 K": -690, "900 K": -484}, "c": {"600 K": -767, "900 K": -516}}, "undoped_conductivity_over_relaxation_time_1e18_per_ohm_m_s": {"600 K": 0.0011, "900 K": 0.045}, "undoped_conductivity_over_relaxation_time_by_axis_1e18_per_ohm_m_s": {"a": {"600 K": 0.00064, "900 K": 0.026}, "b": {"600 K": 0.001, "900 K": 0.044}, "c": {"600 K": 0.0015, "900 K": 0.066}}, "undoped_carriers_of_each_sign_per_cm3": {"600 K": 2.4e+16, "900 K": 1.2e+18}, "fermi_level_below_the_valence_band_top_eV": {"300 K": [-0.16, -0.1, -0.04, 0.04], "600 K": [-0.36, -0.24, -0.12, 0.02], "900 K": [-0.53, -0.4, -0.22, -0.02]}, "conductivity_mass_in_electron_masses": {"300 K": [2.2, 2.2, 2.2, 2.3], "600 K": [2.3, 2.3, 2.4, 2.4], "900 K": [2.6, 2.6, 2.6, 2.7]}, "seebeck_mass_in_electron_masses": {"300 K": [5.7, 5.7, 5.7, 4.9], "600 K": [4.2, 4.2, 4.2, 3.7], "900 K": [null, 3.4, 3.4, 3.1]}, "highest_power_factor_over_relaxation_time_1e10_W_per_m_K2_s": {"300 K": 22, "600 K": 34, "900 K": null}, "doping_at_that_power_factor_per_cm3": {"300 K": 6e+20, "600 K": 9e+20, "900 K": null}, "seebeck_coefficient_at_that_power_factor_microvolt_per_K": {"300 K": 172, "600 K": 184, "900 K": null}, "gap_of_these_bands_eV": 1.03}, "structure": {"cell": {"a": 13.397, "b": 5.686, "c": 5.705}, "sites": [["Pd", "8d", 0.1128, 0.2468, 0.1588], ["P", "8d", 0.0815, 0.1305, 0.7811], ["S", "8d", 0.1525, 0.364, 0.5455]], "relaxed_in": "r²SCAN+rVV10", "starting_structure": "a calculated one from the Materials Project"}, "ground_state": {"method": "r²SCAN+rVV10", "program": "dft", "energy_above_hull_meV_per_atom": 0, "magnetic_order": "none"}, "notes_on_the_results": {"notes": ["The undoped crystal's own electrons and holes change the coefficient by 10 μV/K or more up to 10¹⁹ per cm³ at 900 K, and the second set's often at heavier doping and lower temperature too. Those values, of which some even have their sign reversed, hang on the gap, and on giving electrons and holes the same relaxation time. r²SCAN usually makes a gap too narrow. HSE06 gives these bands a gap of 1.80 eV.", "The bands have a gap of 1.03 eV, against a gap of 1.04 eV without spin–orbit coupling.", "The sums count the calculated bands' states within 1.2 eV of the band edges, with BoltzTraP2's limit on the Fermi function's argument (fd._FD_XMAX) set to 60. For the second set, our script finds the mean squared velocity at each energy in bins of 0.005 meV, on up to eight randomly shifted k-meshes.", "BoltzTraP2 interpolated the bands from 1,381 k-points that symmetry leaves distinct, and misses further points near the edges by about 1 meV. The crystal's lattice planes lie up to 13.4 Å apart, so each k-point near a band edge was put on a line of 16 across the zone, at right angles to those planes. As a check, the sums were repeated with lines of half as many, and with a Fourier series that is smoother from one line to the next, each time with other random shifts. That changes the given tables of Seebeck coefficients and conductivities by 3% or less, with a coefficient's size taken as at least 86 μV/K and at most 500. Any that it changes by over 5%, or doesn't give, is null, as is an axis's coefficient wherever its conductivity is. So is any mass or power factor that rests on one, or itself changes by over 10%, or whose best doping isn't settled.", "The undoped values hang on the gap, and the coefficient above all on the assumption that electrons and holes have the same relaxation time. At 600 K they hold only for a perfect crystal, since a real one's defects can outnumber so few carriers. At 300 K so few carriers cross the gap that they aren't given.", "The remaining notes are on the crystal's structure and ground state.", "Learned potentials relaxed some other structures of this formula and put them higher, and DFT didn't calculate them, so one may still be lower.", "At its size, the gap in r²SCAN+rVV10 is typically 20 to 40% too narrow, by our tests, and can be under half the real one."]}, "run_times": {"this_property": ["r²SCAN single point (24 atoms, 24 k-points): 19 s on 4 vCPUs (Intel Xeon 6975P-C).", "r²SCAN single point (24 atoms, 100 k-points): 8 s on 16 vCPUs (AMD EPYC).", "r²SCAN single point with band energies (24 atoms, 24 k-points, bands at 73 k-points): 24 s on 16 vCPUs (Intel Xeon).", "r²SCAN single point with band energies, 3 runs (24 atoms, 24 k-points): from 17 s (bands at 31 k-points) to 67 s (bands at 41 k-points) on 4 vCPUs, summing to 1.9 min.", "r²SCAN+SOC single point with band energies (24 atoms, 24 k-points, bands at 27 k-points): 3.4 min on 4 vCPUs (Intel Xeon Platinum 8259CL).", "r²SCAN+SOC single point with band energies, 10 runs (24 atoms, 24 k-points): from 36 s (bands at 49 k-points) to 8.9 min (bands at 148 k-points) on 16 vCPUs, summing to 29 min.", "BoltzTraP2, band interpolation and Boltzmann transport, 3 runs (24 atoms, 18 bands): from 28 s (751 irreducible k-points) to 37 s (1,381 irreducible k-points) on 4 vCPUs (AMD EPYC), summing to 1.7 min.", "Together these used 8.5 vCPU-hours."]}}